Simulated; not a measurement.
{"formula": "Mn3O4(OH)2", "space_group": "C2/m", "property": "band gap", "method": {"name": "HSE06, without phonons or spin–orbit coupling", "program": "dft", "known_error": "In our tests on 44 magnetic insulators of 3d metals, HSE06 missed the measured gap, mostly an edge of absorption, by 0.7 eV on average, and was usually too wide."}, "notes": ["Whether the gap is direct is judged in the zone of the magnetic cell, which is twice as large as the crystal's primitive cell and folds its bands.", "Excitations within a partly filled d shell can absorb light far below this gap.", "The remaining notes are on the crystal's structure and ground state.", "r²SCAN+U can choose the wrong magnetic order, or give one to a crystal that really has none."], "structure": {"cell": {"a": 14.884, "b": 2.879, "c": 4.603, "beta": 90.9}, "sites": [["Mn", "2a", 0, 0, 0], ["Mn", "4i", 0.3565, 0, 0.5261], ["O", "4i", 0.1125, 0, 0.2205], ["O", "4i", 0.2031, 0, 0.7005], ["O", "4i", 0.4564, 0, 0.2226], ["H", "4i", 0.1801, 0, 0.9006]], "relaxed_in": "r²SCAN+U (U = 1.7 eV on Mn)", "starting_structure": "a calculated one from the Materials Project"}, "values": {"band_gap_eV": 2.62, "gap_type": "indirect", "least_direct_gap_eV": 2.68, "sizes_of_the_largest_moments_within_atomic_spheres_μB": {"Mn": 3.3}}, "ground_state": {"method": "r²SCAN+U", "program": "dft", "energy_above_hull_meV_per_atom": 10, "band_gap_eV": 1.28, "magnetic_order": "antiferromagnetic"}, "run_times": {"this_property": ["HSE06 single point with band energies (22 atoms, 48 k-points, bands at 6 k-points, spin-polarised): 34 s on 16 vCPUs (AMD EPYC)."]}}